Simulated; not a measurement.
{"formula": "TiNb6Au", "space_group": "Amm2", "property": "orbital make-up of the electronic states", "method": {"name": "r²SCAN, with Löwdin's projections of the states", "program": "our DFT code", "known_error": "In our tests on 61 crystals, our DFT code and VASP agreed within 0.05 eV on a centre and 1 point on a share nine times in ten, but another choice of orbitals often changes a share by 10 to 60% of itself, and typically moves a centre by 0.1 eV, or by 0.3 for an early metal's d and 0.7 for a metal's p."}, "notes": ["Our DFT code projects the states on free atoms' orbitals, made orthogonal by Löwdin's method, and our own script averages over energy, so counts and shares are approximate.", "A shell's centre is the mean energy of the middle 80% of its filled states, over all its element's atoms, and its marks are the means around their 10% and 90% points. Its count includes its share of the bonds, so a formally empty shell has one too.", "Energies are from the Fermi level, and states are counted down to −12 eV, or −17 for Ti 3d and Nb 4d. A shell may have gaps between its marks, so its centre is a mean and needn't be a level. Weight in a distant band can pull a mark far out, and the centre too.", "Densities of states are of both spins, and are converged to about 5%, except beside narrow peaks and in dips. Those at the Fermi level are averaged over about 0.1 eV, so beside a steep edge they take in its tail.", "The rest of the states lies in shells that aren't named, such as most elements' outer s, or in no orbital, as between the atoms. Most metals' empty p shells aren't projected on, so their neighbours' counts and shares take in part of that weight.", "These states are calculated without spin–orbit coupling, which would split Au 5d."], "values": {"filled_shells": {"Ti 3d": {"electrons_per_atom": 2.8, "centre_eV": -1.31, "lower_mark_eV": -3.6, "upper_mark_eV": -0.2}, "Nb 4d": {"electrons_per_atom": 4.3, "centre_eV": -1.8, "lower_mark_eV": -3.7, "upper_mark_eV": -0.5}, "Au 5d": {"electrons_per_atom": 9.4, "centre_eV": -5.49, "lower_mark_eV": -5.9, "upper_mark_eV": -3.9}}, "states_at_the_fermi_level_per_eV_per_atom": 0.77, "mean_states_per_eV_per_atom_in_ranges_from_the_fermi_level": {"−1.5 to 0 eV": 1.28, "−0.3 to 0 eV": 0.93, "0 to 0.3 eV": 0.82, "0 to 1.5 eV": 0.77}, "shares_at_the_fermi_level_percent": {"Nb 4d": 66, "Ti 3d": 15, "Au 5d": 2, "the rest": 16}, "states_at_the_fermi_level_per_eV_per_atom_of_its_element": {"Ti 3d": 0.94, "Nb 4d": 0.68, "Au 5d": 0.11}}, "structure": {"cell": {"a": 3.343, "b": 9.213, "c": 9.19}, "sites": [["Ti", "2a", 0, 0, 0], ["Nb", "2a", 0, 0, 0.492], ["Nb", "2b", 0.5, 0, 0.242], ["Nb", "4d", 0, 0.2433, 0.2478], ["Nb", "4e", 0.5, 0.2473, 0.4968], ["Au", "2b", 0.5, 0, 0.7522]], "relaxed_in": "r²SCAN", "starting_structure": "a calculated one from the Alexandria database"}, "ground_state": {"method": "r²SCAN", "program": "our DFT code", "energy_above_hull_meV_per_atom": 25, "magnetic_order": "none"}, "notes_on_the_results": {"notes": ["Within 1.5 eV of the Fermi level the density of states, per eV and atom and averaged over about 0.1 eV, is highest (1.87) at −1.45 eV. It stays above half of that from −1.73 to −0.18 eV, which reaches beyond those 1.5 eV. Within 1.5 eV of the Fermi level it is lowest (0.50) at +1.00 eV."]}, "run_times": {"this_property": ["Our DFT code, r²SCAN single point with density of states (8 atoms, 396 k-points, 2,000-point k-mesh for the density of states): 29 s on 16 vCPUs (AMD EPYC)."]}}